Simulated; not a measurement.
{"material": "amorphous Ti₉₂Hf₈ oxide", "nominal_atomic_percent": {"Hf": 2.67, "O": 66.67, "Ti": 30.67}, "how_its_cells_were_made": "The learned potential PET-MAD-S 1.6 cooled 6 melts of about 100 atoms (starting temperature 2800 to 3200 K) at 61 to 71 K/ps, with its pressure corrected to DFT's, to 45% of their starting temperature, and then to 300 K in a few ps. VASP, in r²SCAN+rVV10 without spin, then relaxed each glass's atoms and volume at 0 K. Springs kept the hot anions from pairing. So fast a quench leaves more disorder than a real glass has, and the composition may really crystallise or unmix.", "cell": "Number 3 of 6. One cell's values scatter about the glass's.", "atoms_in_the_cell": {"Hf": 3, "O": 66, "Ti": 30}, "structure": {"method": "A learned potential's quench, last relaxed in r²SCAN+rVV10 by our DFT code.", "cubic_cell_side_angstrom": 10.386, "positions_angstrom": {"Hf": [[1.58, 8.93, 3.2], [7.06, 7.55, 7.27], [6.7, 2.86, 8.18]], "O": [[5.87, 1.39, 6.98], [0.01, 3.18, 6.77], [8.67, 3.44, 8.91], [4.42, 2.43, 1.91], [0.46, 6.57, 8.73], [2.02, 7.99, 1.36], [5.23, 10.12, 4.77], [3.12, 1.47, 5.83], [6.25, 1.88, 3.79], [8.76, 8.38, 8.1], [3.23, 10.19, 7.77], [5.61, 7.88, 3.76], [0.64, 9.37, 7.27], [8.9, 5.68, 4.75], [0.71, 4.09, 9.04], [5.45, 6.63, 8.3], [4.03, 4.7, 0.69], [2.77, 4.42, 6.52], [0.95, 2.78, 2.15], [2.32, 2.57, 10.35], [9.09, 5.82, 10.37], [7.72, 6.41, 2.45], [0.63, 5.73, 3.1], [6.66, 4.32, 4.04], [6.59, 1.65, 9.96], [0.44, 10.35, 2.16], [1.35, 3.8, 4.6], [2.41, 0.15, 0.27], [4.53, 10.31, 9.76], [8.34, 1.17, 2.05], [3.51, 5.27, 8.76], [3.43, 4.86, 3.23], [1.06, 6.47, 5.86], [3.86, 6.36, 5.5], [9.18, 1.01, 7.71], [9.19, 2.84, 4.18], [2.67, 7.2, 3.66], [6.29, 4.42, 9.81], [7.64, 8.42, 5.58], [1.69, 1.73, 7.93], [7.84, 3.11, 6.41], [4.42, 3.18, 4.88], [3.4, 9.7, 2.61], [1.67, 5.67, 0.63], [10.29, 1.28, 10.09], [9.78, 7.85, 1.62], [2.84, 7.65, 7.61], [6.3, 9.07, 8.58], [0.45, 8.91, 9.83], [6.28, 6.14, 5.97], [5.76, 9.28, 1.17], [8.18, 0.54, 5.02], [3.95, 7.84, 9.88], [5.05, 8.4, 6.53], [0.61, 1.11, 5.49], [6.55, 3.63, 1.71], [10.28, 8.25, 4.12], [8.92, 4.12, 2.04], [8.28, 5.8, 7.49], [5.55, 4.08, 7.14], [8.32, 9.79, 10.34], [7.75, 9.03, 2.78], [6.55, 6.7, 0.4], [4.45, 2.52, 9.09], [4.5, 7.0, 1.64], [2.5, 9.25, 5.09]], "Ti": [[1.15, 1.37, 0.99], [7.48, 4.86, 5.58], [9.62, 9.73, 8.69], [4.31, 8.76, 8.27], [6.35, 7.69, 2.09], [4.49, 5.48, 7.06], [7.65, 5.14, 1.0], [5.19, 3.05, 0.42], [9.01, 9.92, 1.68], [4.21, 8.2, 4.92], [1.82, 2.91, 6.16], [2.24, 5.54, 4.86], [9.49, 6.82, 3.44], [1.14, 7.54, 7.32], [2.36, 4.39, 9.87], [4.99, 3.63, 3.32], [3.71, 9.23, 0.92], [0.04, 3.88, 3.17], [5.03, 1.47, 5.43], [0.49, 7.34, 0.29], [1.88, 0.09, 6.34], [7.04, 9.61, 4.47], [10.25, 2.42, 8.54], [6.44, 10.19, 10.04], [2.94, 6.15, 2.04], [4.91, 6.14, 10.06], [9.47, 5.21, 8.72], [3.16, 1.21, 9.15], [9.18, 1.8, 5.84], [7.69, 2.63, 2.98]]}}, "density": {"method": "The volume that VASP's r²SCAN+rVV10 gave after the learned potential's quench.", "known_error": "It was 4% from the measured density (root mean square) in 45 oxide glasses and dense films.", "g_per_cm3": 4.49}, "thermal_conductivity": {"method": "Calculated by the harmonic theory of Allen and Feldman, in r²SCAN+rVV10 without spin, by our plane-wave PAW DFT code. That relaxed the cell's atoms again at its volume, to 0.003 eV/Å, and found its force constants by perturbation theory, at 500 eV and Γ. They were interpolated to 4×4×4 wavevectors, with the long-ranged forces of the Born charges. A mode's diffusivity sums its couplings to the others by the heat flux, and we gave that sum's delta function a Gaussian's standard deviation of 1.2 meV, which is four spacings of the lower half of the modes. The modes have Bose–Einstein statistics, and the structure is frozen at every temperature. Anharmonicity, the long free paths of sound waves, any electrons' heat and a film's interfaces are left out.", "known_error": "It usually reads low, and it failed its check on films. For about 55 bulk oxide glasses at room temperature, it gave a median 0.8 of the measured value, and 0.65 to 1.1 for eight in ten. About a quarter of those were measured as diffusivities, which we multiplied by our own heat capacities. For 19 oxide and nitride films the median was 0.8 too, but that range was 0.5 to 1.6, and it predicted the changes between one laboratory's films no better than assuming none. In–Zn and In–Ga–Zn oxides read 0.45 to 0.75, and no oxide of Hf or Zr could be checked. Other temperatures are nearly unchecked, and the cold values can be much lower still, as Si₃N₄'s was at 100 K.", "at_300_k_w_per_m_k": 1.18, "along_x_y_and_z_at_300_k_w_per_m_k": [1.19, 1.18, 1.18], "by_temperature_w_per_m_k": {"100 K": 0.524, "150 K": 0.776, "200 K": 0.959, "250 K": 1.09, "300 K": 1.18, "400 K": 1.3, "500 K": 1.37, "600 K": 1.41}}, "dielectric_response": {"method": "Perturbation theory in r²SCAN+rVV10 by our DFT code, on a shifted 2×2×2 mesh, with the ions' part from the harmonic modes at Γ. One soft mode can dominate that part in a cell.", "known_error": "These weren't themselves checked against measurements. In 356 oxide cells both constants were a median 2% above those of a method in VASP, whose static constant erred by about 25% against measured oxides. That one was 1.6 to 1.8 times too high for five of nine films with much La or Zr, and only 0.4 to 0.6 of the four highest measured constants, those of Nb₂O₅, SrTa₂O₆, LaLuO₃ and a bismuth borate.", "electronic_dielectric_constant": 5.54, "static_dielectric_constant": 28.5, "mean_born_charges_e": {"Hf": 5.85, "O": -2.65, "Ti": 5.24}}, "run_times": ["r²SCAN+rVV10 relaxation, perturbation theory with a field and Allen–Feldman sums in our DFT code (99 atoms): 509 s on 16 vCPUs (AMD EPYC)."]}